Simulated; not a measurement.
{"formula": "C14H13ClHgN4O3", "space_group": "Cc", "property": "electric field gradients and quadrupole couplings", "method": {"name": "r²SCAN+rVV10", "program": "dft", "known_error": "These runs use's own PAW data, which differ from the ground state's."}, "notes": ["The gradients are for atoms at rest. Vzz is the tensor's principal value of largest size. A coupling is the size of eQVzz/h, for the isotope's tabulated quadrupole moment Q (Stone, IAEA, INDC(NDS)-0833, 2021). A site's number counts its element's sites in the structure's order.", "Spin–orbit coupling is left out, which can move the gradients at and beside Hg. In our tests it moved some heavy elements' by next to nothing, and Bi's in Bi₂Se₃ by over half.", "We haven't compared a gradient at Hg with measurement, so the known error doesn't cover it.", "Our tests had no ²H, and no ¹⁴N in a molecule. Where water or a CH₃, NH₃ or NH₄ group turns, a measured coupling is an average, and can be far smaller."], "caution": "Some of these results are doubtful; see the notes after them.", "structure": {"cell": {"a": 13.448, "b": 15.379, "c": 7.541, "beta": 107.5}, "sites": [["Hg", "4a", -0.0036, 0.1363, -0.0073], ["C", "4a", 0.0607, 0.1435, 0.5141], ["C", "4a", 0.0796, 0.0541, 0.5264], ["C", "4a", 0.0993, 0.469, 0.2531], ["C", "4a", 0.1322, 0.1996, 0.4756], ["C", "4a", 0.1269, 0.444, 0.7451], ["C", "4a", 0.1619, 0.4017, 0.223], ["C", "4a", 0.1696, 0.0205, 0.49], ["C", "4a", 0.2226, 0.1666, 0.4474], ["C", "4a", 0.219, 0.4246, 0.7089], ["C", "4a", 0.241, 0.0775, 0.4519], ["C", "4a", 0.2535, 0.4215, 0.1853], ["C", "4a", 0.2589, 0.2025, 0.9682], ["C", "4a", 0.2705, 0.1054, 0.961], ["C", "4a", 0.2837, 0.4911, 0.6789], ["O", "4a", 0.1794, 0.067, 0.9951], ["O", "4a", 0.4489, 0.0092, 0.3169], ["O", "4a", 0.4847, 0.1284, 0.8179], ["N", "4a", 0.0049, 0.4484, 0.2978], ["N", "4a", 0.0108, 0.0044, 0.0674], ["N", "4a", 0.3713, 0.4642, 0.6347], ["N", "4a", 0.435, 0.4755, 0.1239], ["H", "4a", 0.0768, 0.3933, 0.769], ["H", "4a", 0.1162, 0.2687, 0.4683], ["H", "4a", 0.1364, 0.3352, 0.2246], ["H", "4a", 0.1888, 0.2248, 0.8622], ["H", "4a", 0.243, 0.3577, 0.702], ["H", "4a", 0.2554, 0.2228, 0.1047], ["H", "4a", 0.2805, 0.21, 0.4222], ["H", "4a", 0.2745, 0.084, 0.8254], ["H", "4a", 0.3007, 0.37, 0.1545], ["H", "4a", 0.3109, 0.0527, 0.427], ["H", "4a", 0.3268, 0.2329, 0.9431], ["H", "4a", 0.3398, 0.0822, 0.068], ["H", "4a", 0.4902, 0.3317, 0.0366], ["Cl", "4a", 0.4742, 0.2227, 0.3894]], "relaxed_in": "r²SCAN+rVV10", "starting_structure": "a measured one from the Crystallography Open Database"}, "values": {"sites": {"Hg": {"Vzz_1e21_V_per_m2": -65.4, "asymmetry": 0.27, "Vzz_axis": "along its bonds to Cl and N", "isotope": "201Hg", "quadrupole_coupling_size_MHz": 612, "highest_NQR_line_MHz": 310}, "C1": {"Vzz_1e21_V_per_m2": 2.7, "asymmetry": 0.37}, "C2": {"Vzz_1e21_V_per_m2": -2.4, "asymmetry": 0.27}, "C3": {"Vzz_1e21_V_per_m2": -2.84, "asymmetry": 0.73}, "C4": {"Vzz_1e21_V_per_m2": 2.96, "asymmetry": 0.07}, "C5": {"Vzz_1e21_V_per_m2": 3.69, "asymmetry": 0.24}, "C6": {"Vzz_1e21_V_per_m2": 3.59, "asymmetry": 0.22}, "C7": {"Vzz_1e21_V_per_m2": -3.22, "asymmetry": 0.22}, "C8": {"Vzz_1e21_V_per_m2": 3.25, "asymmetry": 0.09}, "C9": {"Vzz_1e21_V_per_m2": 2.77, "asymmetry": 0.2}, "C10": {"Vzz_1e21_V_per_m2": 2.48, "asymmetry": 0.34}, "C11": {"Vzz_1e21_V_per_m2": 2.57, "asymmetry": 0.21}, "C12": {"Vzz_1e21_V_per_m2": 0.63, "asymmetry": 0.39}, "C13": {"Vzz_1e21_V_per_m2": 5.28, "asymmetry": 0.13}, "C14": {"Vzz_1e21_V_per_m2": -2.81, "asymmetry": 1.0}, "O1": {"Vzz_1e21_V_per_m2": 16.4, "asymmetry": 0.72, "isotope": "17O", "quadrupole_coupling_size_MHz": 10.1, "highest_NQR_line_MHz": 2.81}, "O2": {"Vzz_1e21_V_per_m2": -21.4, "asymmetry": 0.73, "isotope": "17O", "quadrupole_coupling_size_MHz": 13.3, "highest_NQR_line_MHz": 3.67}, "O3": {"Vzz_1e21_V_per_m2": -21.8, "asymmetry": 0.68, "isotope": "17O", "quadrupole_coupling_size_MHz": 13.5, "highest_NQR_line_MHz": 3.76}, "N1": {"Vzz_1e21_V_per_m2": -2.29, "asymmetry": 0.09, "isotope": "14N", "quadrupole_coupling_size_MHz": 1.13, "highest_NQR_line_MHz": 0.875}, "N2": {"Vzz_1e21_V_per_m2": 5.29, "asymmetry": 0.8, "isotope": "14N", "quadrupole_coupling_size_MHz": 2.62, "highest_NQR_line_MHz": 2.49}, "N3": {"Vzz_1e21_V_per_m2": -6.57, "asymmetry": 0.72, "isotope": "14N", "quadrupole_coupling_size_MHz": 3.25, "highest_NQR_line_MHz": 3.02}, "N4": {"Vzz_1e21_V_per_m2": -9.55, "asymmetry": 0.07, "isotope": "14N", "quadrupole_coupling_size_MHz": 4.72, "highest_NQR_line_MHz": 3.62}, "H1": {"Vzz_1e21_V_per_m2": 2.71, "asymmetry": 0.04, "isotope": "2H", "quadrupole_coupling_size_MHz": 0.187, "highest_NQR_line_MHz": 0.143}, "H2": {"Vzz_1e21_V_per_m2": 2.74, "asymmetry": 0.07, "isotope": "2H", "quadrupole_coupling_size_MHz": 0.19, "highest_NQR_line_MHz": 0.146}, "H3": {"Vzz_1e21_V_per_m2": 2.76, "asymmetry": 0.04, "isotope": "2H", "quadrupole_coupling_size_MHz": 0.191, "highest_NQR_line_MHz": 0.145}, "H4": {"Vzz_1e21_V_per_m2": 2.68, "asymmetry": 0.03, "isotope": "2H", "quadrupole_coupling_size_MHz": 0.185, "highest_NQR_line_MHz": 0.14}, "H5": {"Vzz_1e21_V_per_m2": 2.76, "asymmetry": 0.06, "isotope": "2H", "quadrupole_coupling_size_MHz": 0.19, "highest_NQR_line_MHz": 0.146}, "H6": {"Vzz_1e21_V_per_m2": 2.72, "asymmetry": 0.03, "isotope": "2H", "quadrupole_coupling_size_MHz": 0.188, "highest_NQR_line_MHz": 0.142}, "H7": {"Vzz_1e21_V_per_m2": 2.75, "asymmetry": 0.06, "isotope": "2H", "quadrupole_coupling_size_MHz": 0.19, "highest_NQR_line_MHz": 0.145}, "H8": {"Vzz_1e21_V_per_m2": 2.55, "asymmetry": 0.08, "isotope": "2H", "quadrupole_coupling_size_MHz": 0.176, "highest_NQR_line_MHz": 0.136}, "H9": {"Vzz_1e21_V_per_m2": 2.77, "asymmetry": 0.06, "isotope": "2H", "quadrupole_coupling_size_MHz": 0.191, "highest_NQR_line_MHz": 0.147}, "H10": {"Vzz_1e21_V_per_m2": 2.7, "asymmetry": 0.09, "isotope": "2H", "quadrupole_coupling_size_MHz": 0.186, "highest_NQR_line_MHz": 0.144}, "H11": {"Vzz_1e21_V_per_m2": 2.72, "asymmetry": 0.03, "isotope": "2H", "quadrupole_coupling_size_MHz": 0.188, "highest_NQR_line_MHz": 0.142}, "H12": {"Vzz_1e21_V_per_m2": 2.49, "asymmetry": 0.08, "isotope": "2H", "quadrupole_coupling_size_MHz": 0.172, "highest_NQR_line_MHz": 0.132}, "H13": {"Vzz_1e21_V_per_m2": 2.79, "asymmetry": 0.07, "isotope": "2H", "quadrupole_coupling_size_MHz": 0.193, "highest_NQR_line_MHz": 0.148}, "Cl": {"Vzz_1e21_V_per_m2": 23.8, "asymmetry": 0.03, "isotope": "35Cl", "quadrupole_coupling_size_MHz": 46.9, "highest_NQR_line_MHz": 23.5}}}, "ground_state": {"method": "r²SCAN+rVV10", "program": "dft", "energy_above_hull_meV_per_atom": 384, "magnetic_order": "none"}, "notes_on_the_results": {"notes": ["Where the asymmetry is near 1, Vzz's sign and axis say little.", "The remaining notes are on the crystal's structure and ground state.", "In our tests on crystals of molecules, so narrow a gap in r²SCAN+rVV10 was typically 25 to 40% narrower than HSE06's, which may itself be too narrow."]}, "run_times": {"this_property": ["r²SCAN+rVV10 single point with electric field gradients (72 atoms, 60 k-points): 66 s on 4 vCPUs (Intel Xeon)."]}}